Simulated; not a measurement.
{"formula": "CuC10N2H8I2Cl2", "space_group": "P-1", "property": "refractive index and optical absorption", "method": {"name": "r²SCAN+rVV10 by independent particles, moved to HSE06's gap, without excitons, local fields, phonons or spin–orbit coupling", "program": "dft", "known_error": "We have no test on magnets, and in our tests on 54 other crystals with direct gaps over 1.2 eV, it missed the refractive index measured below the gap by 3% on average."}, "notes": ["The onsets share the error of HSE06's gap. In our tests on 44 magnetic insulators of 3d metals, HSE06 missed the measured gap, mostly an edge of absorption, by 0.7 eV on average, and was usually too wide.", "The remaining notes are on the crystal's structure and ground state.", "Without a U, the gap in r²SCAN+rVV10 of a compound with moments on an open d shell can be several times too narrow.", "r²SCAN+rVV10 can choose the wrong magnetic order, or give one to a crystal that really has none."], "caution": "Some of these results are doubtful; see the notes after them.", "values": {"refractive_index_at_long_wavelengths": 1.89, "electronic_permittivity": 3.56, "refractive_index_at_589_nm": 1.94, "refractive_index_at_589_nm_by_polarisation": {"at 22° from a": 1.74, "at 10° from b": 1.92, "at 16° from c": 2.14}, "birefringence_at_long_wavelengths": 0.365, "birefringence_at_589_nm": 0.401, "abbe_number": 21, "onset_of_direct_absorption_at_1_per_μm_eV": 3.08, "onset_above_band_gap_eV": 0.0, "onset_of_direct_absorption_at_10_per_μm_eV": 4.85, "direct_absorption_at_589_nm_per_μm": 0, "efficiency_of_an_ideal_solar_cell_0.5_μm_thick_by_direct_absorption_percent": 1.5}, "structure": {"cell": {"a": 4.003, "b": 8.353, "c": 10.055, "alpha": 91.06, "beta": 93.93, "gamma": 99.29}, "sites": [["N", "2i", 0.0341, 0.1717, 0.8649], ["H", "2i", 0.0874, 0.5087, 0.608], ["H", "2i", 0.1297, 0.4488, 0.1716], ["H", "2i", 0.1559, 0.6745, 0.0087], ["H", "2i", 0.2144, 0.0276, 0.7265], ["Cu", "1a", 0, 0, 0], ["C", "2i", 0.0458, 0.5622, 0.1964], ["C", "2i", 0.0604, 0.6856, 0.1059], ["C", "2i", 0.0709, 0.413, 0.6794], ["C", "2i", 0.1426, 0.1452, 0.7444], ["C", "2i", 0.163, 0.264, 0.6493], ["I", "2i", 0.3089, 0.217, 0.4582], ["Cl", "2i", 0.4208, 0.1569, 0.1343]], "relaxed_in": "r²SCAN+rVV10", "starting_structure": "a measured one from the Crystallography Open Database"}, "ground_state": {"method": "r²SCAN+rVV10", "program": "dft", "energy_above_hull_meV_per_atom": 301, "magnetic_order": "antiferromagnetic"}, "notes_on_the_results": {"notes": ["Every transition is moved up by 1.55 eV, which makes the least direct gap 3.08 eV, as in HSE06. That is also its band gap.", "The transition across r²SCAN+rVV10's least direct gap is forbidden or nearly so: its Kane energy 2|p|²/m is under 0.01 eV. The first transition at that point whose mean Kane energy is 1 eV or more lies 2.33 eV higher.", "The polarisations' onsets lie close together: their spread, from where one reaches 1 per μm to where all do, is 0.01 eV.", "Up to 10 eV, the mean ε₂, smoothed by 0.1 eV, has peaks of 0.28 at 3.8 eV, 3.4 at 5.4 eV, 4.9 at 6.7 eV and 4.5 at 9.4 eV.", "Sunlight (AM1.5G) offers 1.5 mA/cm² above the band gap of 3.08 eV, of which a film 500 nm thick on a mirror, with no reflection at its front, absorbs 0.6. With only the radiative loss of a perfect absorber with that gap, a film's efficiency would be 1.5%. That is as uncertain as the absorption near the edge.", "The shift exceeds the gap that it corrects, so the strength of the absorption near the edge is uncertain. Where that absorption is strong, the index is uncertain too, even at long wavelengths. In a magnet one shift for all transitions is crude, and those within an ion's own shell, which colour many such crystals, are missing. Local fields, which are strong in a molecule or a molecular ion, would lower the index most along its bonds, and can halve the birefringence. If p, d or f levels of I form a band edge, spin–orbit coupling mixes them, which can brighten a weak or forbidden transition, though not one that parity forbids."]}, "run_times": {"this_property": ["HSE06 single point with band energies (50 atoms, 12 k-points, bands at 6 k-points, spin-polarised): 45 s on 32 vCPUs (AMD EPYC).", "r²SCAN+rVV10 single point with independent-particle optics (50 atoms, 80 k-points, 269 bands, k·p interpolation between the k-points, spin-polarised): 3.5 min on 16 vCPUs (AMD EPYC).", "r²SCAN+rVV10 single point with independent-particle optics (50 atoms, 80 k-points, 1 k-point for the optics, 70 empty bands, spin-polarised): 94 s on 16 vCPUs (AMD EPYC).", "Together these used 1.7 vCPU-hours."]}}